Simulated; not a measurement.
{"material": "HfO2 with Ba on 3.12% of the cation sites and compensating vacancies on 1.56% of the O sites, as a (001) film at -3% biaxial strain", "series": ["Fluorite oxides with 1 Ba on cation sites and 1 anion vacancy, in a cell of 32 formula units, as a (001) film at -3% strain: the host changes", "HfO2 with 1 X on cation sites and 1 anion vacancy, in a cell of 32 formula units, as a (001) film at -3% strain: the element X changes", "HfO2 with 1 Ba on cation sites and 1 anion vacancy, in a cell of 32 formula units, as a (001) film: the strain changes"], "method": "Plane-wave PAW DFT in our DFT code, with static nuclei, in a neutral periodic cell of 32 formula units, Hf31BaO63. Structures were searched with the learned potential PET-MAD, which also proposed the steps, and relaxed on r²SCAN+rVV10's forces at the k-point (¼, ¼, ¼). Values in r²SCAN, PBEsol and LDA are each relaxed again in that functional, on its own lattice, and HSE06's are single points on the r²SCAN+rVV10 structures. Energies, gaps and charges are taken on four k-points that include Γ, after a search for lower electronic states, which also tries spin in the main method, and in the others if the gap is narrow. A gap is between the last filled and the first empty level there, a defect's included. The smooth cutoff is centred at 570 eV, or 510 eV in HSE06. The film is a bulk cell with no surfaces, whose plane is held at this strain from the same composition's stress-free polar phase (positive is tensile). It can stretch and shear out of that plane. The polar phase's long axis is a, its polar and spacer layers alternate along b, and its polar axis is c. Space groups are those of the pure oxides. The starting state was tested for a plateau by relaxing its atoms further, towards 0.001 eV/Å, and then its cell if they moved, and any fall of over 0.5 meV per formula unit was kept. The reversed states and any minimum on a route weren't tested so. The cations are in one fixed quasi-random arrangement. Coordinations are Hoppe's effective ones, with their weighted bond lengths. The dopants' and vacancies' sites aren't searched again in the reversed state, so it can differ in energy. Uniform reversal is a climbing elastic band on which the rows of anions along c are held in step, as is the ions' net shift along a and b. The atoms are otherwise free. A barrier is its top over the starting state. That top wasn't tested for a second unstable direction, so a lower way may lie beside it. The polarisation is half the charge that a reversal moves along c, by Berry phases. Those phases, and the images' and the reversed state's energies, are at (¼, ¼, ¼). The steepest slope is the field along c at which the band's own path would run downhill throughout. Nothing is relaxed in a field, so it only estimates the intrinsic coercive field. Real films switch by nuclei and moving walls, at lower fields. The free path holds no atoms, and its barrier depends on the cell's size. It was searched with PET-MAD, on which its way between the saddles rests. The other methods have only the saddle that is highest in the main one.", "known_errors": ["The checks against measurements give mean differences, for r²SCAN+rVV10 unless another method is named. Our marks were set beforehand. A value's is in brackets, and changes between compositions or stresses have to be within 50% of their size, with 80% going the right way.", "The polarisation by the tetragonal route, against spontaneous ones inferred from Y-doped HfO2 films: 12% off on 3 values (mark 20%). This met our marks.", "That polarisation, against √3 times the remanent one of (111) HfO2 films with Ce, Y or Zr: 2.1 times as large on 5 values (mark 20%); the changes are 46% off; 2 of 2 go the right way. This missed our marks. A remanent value counts only the part of a film that is polar and switches.", "The steepest slope of a uniform reversal's energy against its polarisation, on the route where it's least, against the coercive fields along c of (111) HfO2 films with Ce, Y or Zr: 7.7 times as large on 5 values (mark 50%). This missed our marks. Films switch by nuclei and moving walls.", "Barriers have no measured values. Other dopants weren't checked, nor the effects of vacancies or strain.", "VASP's r²SCAN+rVV10 differs by 4% on 22 barriers (of 74 meV per formula unit on average).", "In undoped crystals, on 24 barriers (of 106 meV per formula unit on average), the differences from the RPA are 5% for r²SCAN+rVV10, 7% for r²SCAN, 5% for PBEsol, 9% for LDA and 12% for HSE06.", "The free path is searched twice, the second time harder, and the lower sound one is kept. ", "Our DFT code warns that the Berry phases' mesh is coarse, but 2×2×4 k-points changed 15 polarisations by 0.3% at most.", "Another quasi-random arrangement of the dopants changed 48 uniform barriers by 11% on average, and 37 meV per formula unit at most."], "doubts": ["Some of these results are doubtful; see the notes after them."], "starting_state": {"r²SCAN+rVV10": {"a_b_c_A": [5.095, 4.869, 5.175], "angles_deg": [90.1, 90.2, 90.0], "volume_per_cation_site_A3": 32.09, "by_element": {"Ba": {"coordination": 6.8, "bond_A": 2.567, "bader_charge_e": 1.51}, "Hf": {"coordination": 6.7, "bond_A": 2.105, "bader_charge_e": 2.71}, "O": {"coordination": 3.3, "bond_A": 2.104, "bader_charge_e": -1.36}}, "mean_anion_shifts_from_fluorite_A": {"tetragonal_along_a": 0.337, "polar_along_c": 0.313, "antipolar_along_c": 0.318}, "mean_stress_in_the_plane_GPa": -15.1}, "gap_eV": {"r²SCAN+rVV10": 4.59, "HSE06": 5.69}}, "uniform_reversal": {"by the tetragonal structure": {"motion": "The threefold oxygens go back through their fluorite sites, and the same layers end polar.", "barrier_meV_per_formula_unit": {"r²SCAN+rVV10": 111.2, "r²SCAN": 108.9, "PBEsol": 98.3, "LDA": 95.7, "HSE06": 98.8}, "polarisation_uC_per_cm2": {"r²SCAN+rVV10": 56.9, "r²SCAN": 55.5, "PBEsol": 56.9, "LDA": 58.3}, "steepest_slope_as_a_field_there_and_back_MV_per_cm": {"r²SCAN+rVV10": [20.0, 10.9], "r²SCAN": [19.6, 10.7], "PBEsol": [18.5, 10.4], "LDA": [18.3, 9.6]}, "reversed_state's_energy_meV_per_formula_unit": {"r²SCAN+rVV10": 67.5, "r²SCAN": 64.0, "PBEsol": 58.4, "LDA": 60.7}, "r²SCAN+rVV10": {"band": "It began as a straight one by the undistorted tetragonal structure, since a band by way of the relaxed tetragonal minimum was higher.", "anions'_mean_travel_against_the_cations_A": 0.564, "effective_charge_of_an_anion_over_that_travel_e": -2.05, "images": {"charge_switched_uC_per_cm2": [0.0, 6.6, 13.4, 21.1, 30.3, 41.2, 53.5, 67.0, 78.5, 90.5, 99.8, 107.2, 113.8], "energy_meV_per_formula_unit": [0.0, 9.7, 34.1, 64.1, 88.3, 99.5, 103.7, 107.7, 111.1, 105.2, 90.4, 74.5, 67.5], "largest_force_left_eV_per_A": 0.03}}, "top": {"r²SCAN+rVV10": {"a_b_c_A": [5.095, 4.869, 5.167], "angles_deg": [90.8, 90.0, 90.0], "volume_per_cation_site_A3": 32.04, "by_element": {"Ba": {"coordination": 7.0, "bond_A": 2.498, "bader_charge_e": 1.51}, "Hf": {"coordination": 6.6, "bond_A": 2.11, "bader_charge_e": 2.73}, "O": {"coordination": 3.3, "bond_A": 2.113, "bader_charge_e": -1.36}}, "mean_anion_shifts_from_fluorite_A": {"tetragonal_along_a": 0.249, "polar_along_c": -0.069, "antipolar_along_c": -0.052}, "mean_stress_in_the_plane_GPa": -16.7}, "gap_eV": {"r²SCAN+rVV10": 4.31, "HSE06": 5.42}}}, "with the layers changing roles": {"motion": "The spacer layers turn polar as the polar ones turn into spacers. Halfway is the Pbcn structure, or the tetragonal one where the antipolar shift vanishes.", "barrier_meV_per_formula_unit": {"r²SCAN+rVV10": 110.3, "r²SCAN": 106.4, "PBEsol": 97.9, "LDA": 97.5, "HSE06": 97.9}, "polarisation_uC_per_cm2": {"r²SCAN+rVV10": 58.9, "r²SCAN": 57.1, "PBEsol": 58.8, "LDA": 60.6}, "steepest_slope_as_a_field_there_and_back_MV_per_cm": {"r²SCAN+rVV10": [19.2, 16.0], "r²SCAN": [18.6, 15.7], "PBEsol": [17.3, 14.6], "LDA": [17.4, 14.3]}, "reversed_state's_energy_meV_per_formula_unit": {"r²SCAN+rVV10": 45.8, "r²SCAN": 42.9, "PBEsol": 41.0, "LDA": 43.9}, "antipolar_shift_near_halfway_A": {"r²SCAN+rVV10": 0.04, "r²SCAN": 0.04, "PBEsol": 0.03, "LDA": 0.03}, "r²SCAN+rVV10": {"anions'_mean_travel_against_the_cations_A": 0.585, "effective_charge_of_an_anion_over_that_travel_e": -2.05, "images": {"charge_switched_uC_per_cm2": [0.0, 3.3, 6.0, 10.2, 16.6, 25.4, 34.6, 43.1, 66.6, 84.8, 96.4, 108.0, 117.8], "energy_meV_per_formula_unit": [0.0, 2.4, 7.5, 20.3, 44.4, 74.3, 91.6, 95.9, 96.1, 110.2, 97.4, 62.6, 45.8], "largest_force_left_eV_per_A": 0.03}}, "top": {"r²SCAN+rVV10": {"a_b_c_A": [5.095, 4.869, 5.179], "angles_deg": [90.5, 89.8, 90.0], "volume_per_cation_site_A3": 32.11, "by_element": {"Ba": {"coordination": 7.0, "bond_A": 2.511, "bader_charge_e": 1.52}, "Hf": {"coordination": 6.5, "bond_A": 2.106, "bader_charge_e": 2.72}, "O": {"coordination": 3.3, "bond_A": 2.107, "bader_charge_e": -1.36}}, "mean_anion_shifts_from_fluorite_A": {"tetragonal_along_a": 0.261, "polar_along_c": -0.096, "antipolar_along_c": 0.105}, "mean_stress_in_the_plane_GPa": -16.9}, "gap_eV": {"r²SCAN+rVV10": 4.57, "HSE06": 5.7}}}, "across the cation planes": {"motion": "The threefold oxygens go on through a plane of cations, by the Pbcm structure. That moves charge the opposite way to the other two routes.", "barrier_meV_per_formula_unit": {"r²SCAN+rVV10": 118.5, "r²SCAN": 126.4, "PBEsol": 117.3, "LDA": 117.8, "HSE06": 131.2}, "polarisation_uC_per_cm2": {"r²SCAN+rVV10": 62.5, "r²SCAN": 63.5, "PBEsol": 62.8, "LDA": 63.3}, "steepest_slope_as_a_field_there_and_back_MV_per_cm": {"r²SCAN+rVV10": [21.1, 18.8], "r²SCAN": [21.6, 19.4], "PBEsol": [21.9, 18.9], "LDA": [24.4, 20.2]}, "reversed_state's_energy_meV_per_formula_unit": {"r²SCAN+rVV10": -0.1, "r²SCAN": -0.1, "PBEsol": -0.1, "LDA": -0.2}, "r²SCAN+rVV10": {"anions'_mean_travel_against_the_cations_A": 0.647, "effective_charge_of_an_anion_over_that_travel_e": -1.97, "images": {"charge_switched_uC_per_cm2": [0.0, 7.8, 17.7, 30.0, 45.3, 61.1, 83.1, 93.9, 105.6, 116.7, 125.0], "energy_meV_per_formula_unit": [0.0, 12.3, 51.0, 96.9, 118.6, 92.9, 102.4, 89.2, 50.9, 12.4, -0.1], "largest_force_left_eV_per_A": 0.05}}, "top": {"r²SCAN+rVV10": {"a_b_c_A": [5.095, 4.869, 5.181], "angles_deg": [90.4, 90.1, 90.0], "volume_per_cation_site_A3": 32.13, "by_element": {"Ba": {"coordination": 7.2, "bond_A": 2.598, "bader_charge_e": 1.51}, "Hf": {"coordination": 6.2, "bond_A": 2.097, "bader_charge_e": 2.71}, "O": {"coordination": 3.1, "bond_A": 2.09, "bader_charge_e": -1.35}}, "mean_anion_shifts_from_fluorite_A": {"tetragonal_along_a": 0.375, "polar_along_c": 0.551, "antipolar_along_c": 0.561}, "mean_stress_in_the_plane_GPa": -10.1}, "gap_eV": {"r²SCAN+rVV10": 4.13, "HSE06": 5.21}}}}, "easiest_uniform_route": {"r²SCAN+rVV10": "with the layers changing roles or by the tetragonal structure (within 2 meV)", "r²SCAN": "with the layers changing roles", "PBEsol": "with the layers changing roles or by the tetragonal structure (within 2 meV)", "LDA": "by the tetragonal structure or with the layers changing roles (within 2 meV)", "HSE06": "with the layers changing roles or by the tetragonal structure (within 2 meV)"}, "lowest_free_path_found": {"search": "PET-MAD relaxed 14 paths, towards 3 reversed states. The one that was kept, by its r²SCAN+rVV10 top, began as the route across the cation planes, taken by single rows of oxygen. It has 5 high summits in PET-MAD, of which r²SCAN+rVV10 refined 2.", "barrier_meV_per_formula_unit": {"r²SCAN+rVV10": 31.6, "r²SCAN": 30.6, "PBEsol": 28.2, "LDA": 32.5, "HSE06": 31.6}, "PET-MAD": {"deepest_well_on_the_way_under_both_polar_states_meV_per_formula_unit": 38}, "r²SCAN+rVV10": {"barrier_eV_per_cell": 1.01, "barrier_over_the_lowest_uniform_one": 0.29, "rows_of_oxygen_at_the_top": {"under a fifth of the way": 0, "on their way": 5, "over four fifths of the way": 3}}, "top": {"r²SCAN+rVV10": {"a_b_c_A": [5.095, 4.869, 5.233], "angles_deg": [86.1, 90.0, 90.0], "volume_per_cation_site_A3": 32.38, "by_element": {"Ba": {"coordination": 7.0, "bond_A": 2.58, "bader_charge_e": 1.52}, "Hf": {"coordination": 6.4, "bond_A": 2.1, "bader_charge_e": 2.71}, "O": {"coordination": 3.2, "bond_A": 2.098, "bader_charge_e": -1.36}}, "mean_anion_shifts_from_fluorite_A": {"tetragonal_along_a": 0.321, "polar_along_c": 0.782, "antipolar_along_c": 0.779}, "mean_stress_in_the_plane_GPa": -12.7}, "gap_eV": {"r²SCAN+rVV10": 4.66, "HSE06": 5.76}}}, "changes": {"from": "HfO2 with Ba on 3.12% of the cation sites and compensating vacancies on 1.56% of the O sites, as a (001) film at 0% biaxial strain", "the barrier to uniform reversal by the tetragonal structure, in meV per formula unit": {"r²SCAN+rVV10": 32.5, "r²SCAN": 35.5, "PBEsol": 28.4, "LDA": 22.9, "HSE06": 28.3, "methods_agree_on_the_sign": "yes"}, "the barrier to uniform reversal with the layers changing roles, in meV per formula unit": "Not compared, as the two cases' bands pass by different structures halfway.", "the barrier to uniform reversal across the cation planes, in meV per formula unit": {"r²SCAN+rVV10": -41.7, "r²SCAN": -45.7, "PBEsol": -42.9, "LDA": -38.9, "HSE06": -54.7, "methods_agree_on_the_sign": "yes"}, "the barrier on the lowest free path found, in meV per formula unit": {"r²SCAN+rVV10": -5.0, "r²SCAN": -6.9, "PBEsol": -6.3, "LDA": -3.3, "HSE06": -7.4, "methods_agree_on_the_sign": "yes"}, "the polarisation that reverses by the tetragonal structure, in μC/cm²": {"r²SCAN+rVV10": 8.3, "r²SCAN": 8.8, "PBEsol": 8.0, "LDA": 7.7, "methods_agree_on_the_sign": "yes"}, "the polarisation that reverses across the cation planes, in μC/cm²": {"r²SCAN+rVV10": -2.4, "r²SCAN": -2.8, "PBEsol": -2.1, "LDA": -1.2, "methods_agree_on_the_sign": "yes"}}, "r²SCAN+rVV10_structure_at_the_top_with_the_layers_changing_roles": {"cell_A": [[10.19, 0.0, 0.0], [0.0, 9.737, 0.0], [0.04, -0.09, 10.357]], "fractional_positions": {"Ba": "0.9804 0.9736 0.9975", "Hf": "0.0090 0.9997 0.5316; 0.9886 0.2449 0.2708; 0.9895 0.2665 0.7813; 0.0127 0.4982 0.0366; 0.0105 0.4916 0.5243; 0.9868 0.7593 0.2834; 0.0178 0.7321 0.7582; 0.2319 0.9941 0.2757; 0.2496 0.0022 0.7695; 0.2558 0.2492 0.0336; 0.2583 0.2554 0.5239; 0.2418 0.4981 0.2795; 0.2471 0.4918 0.7870; 0.2634 0.7571 0.0320; 0.2555 0.7549 0.5253; 0.5094 0.0040 0.0231; 0.5033 0.9990 0.5236; 0.4894 0.2520 0.2743; 0.4932 0.2581 0.7749; 0.5033 0.5019 0.0280; 0.5069 0.4964 0.5281; 0.4949 0.7570 0.2798; 0.4977 0.7471 0.7653; 0.7404 0.0069 0.2746; 0.7425 0.0205 0.7600; 0.7504 0.2589 0.0319; 0.7612 0.2649 0.5301; 0.7412 0.4963 0.2835; 0.7489 0.5145 0.7854; 0.7464 0.7454 0.0373; 0.7587 0.7615 0.5292", "O": "0.1510 0.1191 0.1398; 0.0828 0.1115 0.3803; 0.1702 0.1011 0.6096; 0.0982 0.1142 0.8435; 0.1055 0.3666 0.1546; 0.1442 0.3688 0.4009; 0.1102 0.3633 0.6475; 0.1429 0.3607 0.9031; 0.1682 0.6049 0.1269; 0.0931 0.6170 0.3882; 0.1554 0.6159 0.6450; 0.0987 0.6047 0.8857; 0.1179 0.8509 0.1629; 0.1387 0.8694 0.4069; 0.1127 0.8675 0.6459; 0.1653 0.8527 0.8830; 0.4080 0.1466 0.1245; 0.3365 0.1423 0.3740; 0.4069 0.1377 0.6350; 0.3461 0.1341 0.8863; 0.3558 0.3897 0.1503; 0.3947 0.3868 0.4014; 0.3586 0.3837 0.6516; 0.3941 0.3818 0.9021; 0.4108 0.6463 0.1344; 0.3426 0.6401 0.3822; 0.4028 0.6338 0.6331; 0.3548 0.6315 0.8868; 0.3593 0.8966 0.1477; 0.3884 0.8856 0.4009; 0.3640 0.8790 0.6471; 0.4190 0.8788 0.8961; 0.6480 0.1187 0.1342; 0.5830 0.1102 0.3770; 0.6490 0.1290 0.6250; 0.5958 0.1267 0.8809; 0.6040 0.3697 0.1507; 0.6421 0.3667 0.4034; 0.6115 0.3814 0.6571; 0.6448 0.3858 0.9036; 0.6526 0.6111 0.1446; 0.5914 0.6158 0.3898; 0.6537 0.6302 0.6454; 0.6068 0.6385 0.8991; 0.6004 0.8657 0.1412; 0.6428 0.8679 0.3969; 0.6118 0.8807 0.6497; 0.7014 0.9000 0.9108; 0.8840 0.1397 0.1431; 0.8342 0.1436 0.3863; 0.9047 0.1439 0.6330; 0.8408 0.1561 0.8754; 0.8551 0.3900 0.1509; 0.8942 0.3855 0.4012; 0.8593 0.3941 0.6551; 0.8922 0.4067 0.9018; 0.9103 0.6403 0.1321; 0.8389 0.6405 0.3853; 0.9071 0.6382 0.6243; 0.8563 0.6791 0.8767; 0.8426 0.8685 0.1687; 0.8898 0.8895 0.4078; 0.8666 0.8862 0.6640"}}, "notes_on_the_results": {"doubts": ["In PET-MAD the free path passes through a structure 38 meV per formula unit below both polar states. The barrier that is given counts from the start, and the climb out of that structure is larger."]}, "run_times": ["tighter r²SCAN+rVV10 relaxations of the phases in our DFT code, 6 runs (95 atoms): 55 to 237 s each on 8 vCPUs (AMD EPYC, Intel Xeon).", "one route's r²SCAN+rVV10 relaxations and elastic bands in our DFT code, with starts and steps from PET-MAD, 4 runs (95 atoms): 1,225 to 3,413 s each on 8 vCPUs (Intel Xeon).", "a search for paths with PET-MAD, and its r²SCAN+rVV10 saddles in our DFT code, 2 runs (95 atoms): 1,013 to 1,070 s each on 16 vCPUs (Intel Xeon).", "r²SCAN+rVV10 single points in our DFT code, with a search for lower electronic states and Bader charges (95 atoms): 4,617 s on 8 vCPUs (Intel Xeon).", "the phases, bands and saddle relaxed again in r²SCAN, in our DFT code, with steps from PET-MAD (95 atoms): 2,399 s on 8 vCPUs (Intel Xeon).", "tighter r²SCAN relaxations of the phases in our DFT code (95 atoms): 1,069 s on 8 vCPUs (Intel Xeon).", "r²SCAN single points in our DFT code, with a search for lower electronic states (95 atoms): 2,107 s on 8 vCPUs (Intel Xeon).", "the phases, bands and saddle relaxed again in PBEsol, in our DFT code, with steps from PET-MAD (95 atoms): 2,036 s on 8 vCPUs (Intel Xeon).", "tighter PBEsol relaxations of the phases in our DFT code (95 atoms): 393 s on 8 vCPUs (Intel Xeon).", "PBEsol single points in our DFT code, with a search for lower electronic states (95 atoms): 762 s on 8 vCPUs (Intel Xeon).", "the phases, bands and saddle relaxed again in LDA, in our DFT code, with steps from PET-MAD (95 atoms): 1,716 s on 8 vCPUs (AMD EPYC).", "tighter LDA relaxations of the phases in our DFT code (95 atoms): 157 s on 8 vCPUs (AMD EPYC).", "LDA single points in our DFT code, with a search for lower electronic states (95 atoms): 252 s on 8 vCPUs (AMD EPYC).", "HSE06 single points in our DFT code, with a search for lower electronic states (95 atoms): 3,955 s on 16 vCPUs (AMD EPYC).", "r²SCAN+rVV10 single points in our DFT code, with a search for lower electronic states and Berry phases (95 atoms): 3,669 s on 8 vCPUs (Intel Xeon).", "r²SCAN single points in our DFT code, with a search for lower electronic states and Berry phases (95 atoms): 2,818 s on 8 vCPUs (Intel Xeon).", "PBEsol single points in our DFT code, with a search for lower electronic states and Berry phases (95 atoms): 679 s on 8 vCPUs (Intel Xeon).", "LDA single points in our DFT code, with a search for lower electronic states and Berry phases (95 atoms): 478 s on 8 vCPUs (AMD EPYC)."]}